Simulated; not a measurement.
{"formula": "Mg2Ag4Zn3", "space_group": "C2/m", "property": "relaxed structure and formation energy", "method": {"name": "r²SCAN", "program": "dft", "known_error": "On alloys and other crystals with few anions or none in our tests, it missed measured formation enthalpies by 0.05 eV per atom and volumes by 1.5% on average. Its competing phases and elements may have used any of our builds. Put on one zero, their energies agreed within 0.13 meV per atom in nine of ten, but about one magnetic run in fifty ended in another state."}, "notes": ["A learned potential took the relaxation's first steps, and DFT finished it. No distortion of lower symmetry was looked for, except any that an order of spins or orbitals brings, so the crystal may be unstable against one.", "The hull is built from a list of measured and predicted phases of these elements, in the same method. Most of those were relaxed by a learned potential and then loosely by DFT, which in a few left the potential's cell as it was.", "In our tests the cohesive energies of 22 transition metals missed by 0.4 eV per atom on average, and a compound carries its elements' errors in proportion.", "The states at the Fermi level are averaged over about 0.1 eV.", "A label such as Ag1 counts that element's sites, in the structure's order.", "The formation energy is relative to hcp Mg, fcc Ag and hcp Zn.", "Our list of phases has no other structure of this formula, so none was compared."], "caution": "Some of these results are doubtful; see the notes after them.", "structure": {"cell": {"a": 7.989, "b": 4.485, "c": 8.333, "beta": 87.69}, "sites": [["Mg", "4i", 0.3594, 0, 0.7716], ["Ag", "4i", -0.0366, 0, 0.3341], ["Ag", "4i", 0.3189, 0, 0.1062], ["Zn", "2a", 0, 0, 0], ["Zn", "4i", 0.296, 0, 0.4292]], "relaxed_in": "r²SCAN", "before_relaxation": {"source": "a calculated one from the Alexandria database", "space_group": "C2/m", "cell": {"a": 8.826, "b": 4.181, "c": 8.595, "beta": 105.14}, "sites": [["Mg", "4i", 0.3205, 0, 0.7761], ["Ag", "4i", 0.0206, 0, 0.3382], ["Ag", "4i", 0.3419, 0, 0.1129], ["Zn", "2a", 0, 0, 0], ["Zn", "4i", 0.3431, 0, 0.4434]]}}, "values": {"formation_energy_eV_per_atom": -0.103, "energy_above_hull_meV_per_atom": 26, "cohesive_energy_eV_per_atom": 2.25, "band_gap_eV": 0.0, "states_at_fermi_level_per_eV_per_atom": 0.24, "unenhanced_sommerfeld_coefficient_mJ_per_K2_per_mol_of_atoms": 0.57, "density_g_per_cm3": 7.53, "volume_Å3_per_atom": 16.58, "magnetic_order": "none", "dimensions_of_bonding": 3, "is_polar": false, "nearest_neighbours_Å": {"Zn–Zn": 2.63, "Ag–Zn": 2.69, "Mg–Ag": 2.76}, "neighbours": {"Mg": "7 Ag at 2.76 to 2.82 Å and 6 Zn at 2.92 to 3.18 Å", "Ag1": "5 Zn (2 at 2.71, 1 at 2.79 and 2 at 2.80 Å), 3 Mg (1 at 2.76 and 2 at 2.78 Å) and 3 Ag (1 at 2.85 and 2 at 3.18 Å)", "Ag2": "4 Zn (1 at 2.69, 1 at 2.73 and 2 at 2.79 Å), 4 Mg (1 at 2.79, 1 at 2.80 and 2 at 2.82 Å) and 4 Ag (2 at 3.09 and 2 at 3.18 Å)", "Zn1": "8 Ag (2 at 2.73 and 6 at 2.79 Å) and 4 Mg at 3.18 Å", "Zn2": "2 Zn at 2.63 Å, 5 Ag (1 at 2.69, 2 at 2.71 and 2 at 2.80 Å) and 4 Mg (1 at 2.92, 2 at 3.09 and 1 at 3.16 Å)"}, "lowest_mixture_of_other_formulas": [{"formula": "Mg2AgZn3", "space_group": "R-3m", "share_of_atoms": 0.403, "formation_energy_eV_per_atom": -0.176, "structure_is_from": "Alexandria"}, {"formula": "MgAg3", "space_group": "Cmcm", "share_of_atoms": 0.352, "formation_energy_eV_per_atom": -0.13, "structure_is_by_analogy": true}, {"formula": "Ag6Zn7", "space_group": "R-3m", "share_of_atoms": 0.245, "formation_energy_eV_per_atom": -0.052, "structure_is_from": "Alexandria"}], "energy_above_that_mixture_meV_per_atom": 26}, "notes_on_the_results": {"notes": ["The crystal's relaxation moved far from the starting structure.", "No lower state came from starting with parallel spins."]}, "run_times": {"relaxation_and_ground_state": ["The learned potential PET-MAD, first guess at the structure, which DFT may not use (9 atoms): 12 s on 4 vCPUs (Intel Xeon).", "r²SCAN single point, 2 runs (9 atoms): 20 s (72 k-points, spin-polarised) and 23 s (256 k-points, light settings) on 4 vCPUs (Intel Xeon).", "r²SCAN single point, 3 runs (9 atoms): from 7 s (256 k-points, spin-polarised, light settings) to 11 s (605 k-points) on 16 vCPUs (AMD EPYC), summing to 26 s.", "r²SCAN relaxation, 3 runs (9 atoms): from 21 s (256 k-points, 6 steps) to 35 s (288 k-points, 19 steps) on 16 vCPUs, summing to 81 s.", "r²SCAN single point with band energies (9 atoms, 324 k-points, bands at 390 k-points): 10 s on 16 vCPUs (AMD EPYC).", "Together these used 35 vCPU-minutes."]}}